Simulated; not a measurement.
{"material": "amorphous SiO₂/largely crystalline HfO₂ with an oxide layer of 50% Ca and 50% Po", "family": "dipole layers between amorphous silica and largely crystalline hafnia", "design": {"dopant": "Ca", "codopant": "Po", "share": 50}, "added_cations_1e14_per_cm2": {"Ca": 3.63, "Po": 3.63}, "method": "Learned potentials made this structure. NEP89 quenched the two films, and PET-MAD relaxed them, and then, with every mass set to 25 u, melted the middle of the stack at 5000 K, held it at 3200 K for 4.5 ps, cooled it to 1400 K in 9 ps and then to 100 K, and relaxed it. r²SCAN at 500 eV (PAW, Γ point, dipole correction) then relaxed it for up to 12 steps, towards 0.12 eV/Å. Atoms tagged 0 stayed where the potentials put them, and those tagged 2 moved as one body. The undoped stacks' and crystalline oxides' values were calculated beforehand in the DFT code, with the same PAW files. A threshold shift is the vacuum step of a blank, which is the same stack with a layer of HfO₂, less this stack's.", "check_against_measurements": "This method missed its check: for six elements, differences between mean shifts were 0.32 V off, where 0.25 was allowed and predicting no change gives 0.44. That supports a large change's direction, and not its size. The other quantities are unchecked. No measured shift was compared for Ca. No measured shift was compared for Po.", "limits": "There is no silicon channel, gate metal or fixed charge, and the layer was put at the interface by hand. The potentials have no explicit long-range electrostatics. PET-MAD's energies favour large dipoles more than r²SCAN's do, so it probably exaggerates differences between layers. The slab's free faces can set its gap. The melt's height is fixed by an assumed volume for each oxide, which the added thickness mostly repeats.", "note": "This is one small glass. Its step scatters from glass to glass by 0.6 to 1.2 V, depending on the layer, so only the mean of many is a prediction. A state's shares are as the DFT code divides it among the atoms, and another division would give other shares.", "zero_of_the_shifts": "The blank only adds HfO₂ to HfO₂, which should shift nothing, yet its vacuum step lies 0.26 ± 0.05 V from that of the stack with no layer, for an unknown cause. So the zero of these shifts is unsure by about that much, and those from the blank were mostly more negative than the measured ones.", "threshold_shift_of_all_cells_V": {"mean": -0.968, "standard_error": 0.074, "cells": 127, "mean_from_the_stack_with_no_layer": -0.707}, "r2SCAN": {"vacuum_step_hafnia_less_silica_eV": -0.232, "slab_gap_eV": 3.217, "highest_filled_state_shares": {"O": 0.95, "Si": 0.0, "Hf": 0.05, "Po": 0.0, "Ca": 0.0}, "lowest_empty_state_shares": {"O": 0.49, "Si": 0.04, "Hf": 0.0, "Po": 0.46, "Ca": 0.01}, "threshold_shift_V": -1.393, "largest_force_left_eV_per_angstrom": 0.042, "dopants": {"Ca": {"effective_coordination_number": 5.01, "oxygen_bond_angstrom": 2.346, "share_of_its_oxygens_on_Si": 0.56, "share_of_its_oxygens_on_Hf": 0.44}, "Po": {"effective_coordination_number": 3.91, "oxygen_bond_angstrom": 2.102, "share_of_its_oxygens_on_Si": 0.53, "share_of_its_oxygens_on_Hf": 0.33}}, "Si_O_Si_bridges": 42, "oxygens_on_one_Si": 12, "O_O_bonds": 0}, "structure_from_the_learned_potentials": {"cell_angstrom": [10.5, 10.5, 29.0], "elements": "O Si O O O O O O O O O O O Si Si Si O O Si Si O O O O Si Si O Si Si O Si O Si O O O O Si O Si Si O O O Si O O O O O Si O O O O O O O Si O Si O Si O O Si Si Si Si O O O O Hf O O O Hf O O O Hf O O Hf O O Hf Hf O O Hf O O O O Hf O O O O Hf Hf O Hf O Hf Hf O Hf O O O Hf O O Hf O O Hf O O O Hf Hf O Hf O O O O Hf Hf O O Hf O O O O O Hf O O O O O O O Po O Ca Po O Ca O O Po O O Ca Po O Ca", "tags": "10011000111011110011001000001110011011000111110101101001111000011100110012112122211122112221111112212122222121121222112122112111221221122111222111111111111111111111", "positions_angstrom": [[5.16, 2.298, 11.269], [8.002, 7.991, 6.043], [7.133, 3.147, 7.414], [7.9, 6.476, 9.268], [2.136, 5.903, 11.04], [8.863, 3.274, 5.506], [6.727, 7.056, 5.656], [1.797, 2.548, 8.493], [1.891, 6.209, 13.667], [2.229, 7.209, 18.191], [3.401, 3.608, 12.798], [3.029, 1.208, 6.579], [9.048, 8.483, 13.027], [6.234, 1.172, 10.907], [7.294, 2.506, 13.17], [5.366, 8.045, 15.674], [7.755, 9.486, 5.381], [6.931, 1.698, 5.157], [3.722, 2.99, 11.344], [2.305, 9.243, 11.924], [6.109, 5.636, 7.789], [7.339, 0.576, 7.517], [0.707, 4.325, 9.632], [2.779, 5.827, 8.394], [5.842, 5.8, 6.202], [6.678, 1.872, 8.284], [9.803, 2.257, 7.961], [6.895, 0.259, 5.958], [4.638, 9.197, 9.627], [0.898, 2.332, 12.984], [1.211, 6.516, 12.221], [10.271, 7.116, 8.174], [10.006, 3.238, 6.643], [1.185, 10.468, 11.882], [3.461, 4.0, 10.115], [5.298, 10.439, 5.961], [5.971, 5.306, 10.461], [6.719, 5.26, 11.928], [10.113, 4.796, 7.089], [2.876, 5.554, 6.795], [8.895, 7.682, 8.832], [7.176, 1.875, 9.786], [7.459, 3.834, 12.235], [5.681, 10.257, 10.353], [9.022, 7.423, 11.824], [8.682, 2.131, 13.92], [8.03, 8.326, 7.627], [2.732, 1.744, 11.041], [1.516, 6.285, 6.21], [3.013, 9.108, 13.353], [1.272, 1.564, 11.628], [4.183, 9.732, 8.126], [2.103, 9.751, 18.037], [0.881, 2.665, 5.994], [4.234, 6.1, 6.071], [9.169, 8.277, 10.354], [10.189, 10.424, 14.897], [3.356, 9.148, 10.648], [2.238, 5.0, 9.724], [3.01, 3.944, 6.601], [10.464, 6.344, 6.75], [6.355, 4.455, 5.386], [4.367, 0.51, 7.164], [10.129, 6.216, 12.045], [7.224, 1.108, 12.201], [6.291, 6.335, 9.239], [2.219, 2.569, 6.913], [7.271, 3.165, 5.801], [0.359, 2.774, 9.174], [5.411, 7.742, 9.456], [9.401, 7.14, 5.744], [5.075, 1.674, 8.067], [0.612, 8.037, 16.29], [9.11, 10.093, 23.415], [3.816, 10.004, 19.968], [7.422, 9.951, 19.941], [5.609, 8.629, 22.022], [9.122, 5.848, 19.671], [2.11, 0.852, 21.835], [2.11, 3.378, 22.024], [7.36, 0.886, 23.791], [7.312, 8.458, 18.445], [0.311, 2.714, 16.155], [9.076, 7.19, 18.162], [7.359, 7.511, 22.312], [3.858, 6.137, 23.783], [2.111, 2.024, 18.253], [3.797, 3.302, 18.468], [2.11, 10.094, 23.417], [3.861, 8.945, 23.843], [9.108, 0.847, 21.832], [5.604, 0.584, 19.74], [7.307, 2.003, 20.099], [9.184, 1.905, 18.223], [5.512, 7.186, 18.251], [7.346, 7.261, 20.143], [7.37, 3.318, 18.512], [3.86, 0.887, 23.787], [2.11, 8.627, 22.024], [5.651, 9.7, 18.277], [5.61, 6.103, 21.83], [2.102, 5.888, 19.706], [3.859, 2.262, 22.316], [9.109, 3.372, 22.027], [5.61, 4.846, 23.412], [7.356, 3.697, 23.842], [3.858, 7.513, 22.314], [0.387, 3.254, 18.457], [7.358, 8.945, 23.839], [3.883, 8.581, 18.499], [3.873, 2.038, 20.172], [0.361, 3.694, 23.842], [3.774, 4.74, 19.92], [5.61, 10.096, 23.415], [9.111, 8.624, 22.024], [0.357, 6.135, 23.792], [9.125, 0.512, 19.691], [6.874, 8.191, 16.289], [9.113, 6.096, 21.831], [2.081, 0.607, 19.678], [2.104, 6.101, 21.833], [3.86, 3.696, 23.842], [9.107, 4.389, 18.153], [0.351, 8.456, 18.308], [0.359, 7.507, 22.317], [0.4, 4.714, 19.898], [5.587, 5.84, 19.72], [5.382, 1.852, 18.147], [0.36, 8.944, 23.843], [7.359, 6.138, 23.783], [4.381, 6.627, 15.311], [2.109, 4.845, 23.415], [7.358, 2.259, 22.317], [7.161, 2.726, 16.476], [4.045, 3.202, 16.244], [0.36, 2.259, 22.316], [5.609, 3.379, 22.021], [3.012, 1.211, 14.686], [3.837, 7.272, 20.203], [0.377, 7.253, 20.089], [5.612, 0.853, 21.835], [9.11, 4.844, 23.415], [0.357, 0.884, 23.787], [0.36, 2.008, 20.157], [4.13, 8.856, 16.369], [5.616, 4.365, 18.272], [9.069, 9.676, 17.921], [0.108, 1.876, 10.506], [7.648, 6.575, 11.933], [9.233, 1.479, 15.909], [2.06, 4.556, 17.919], [2.074, 9.78, 15.516], [4.262, 7.008, 13.273], [1.235, 8.068, 11.788], [9.097, 8.362, 15.372], [5.642, 5.454, 13.104], [5.623, 8.367, 14.067], [5.429, 1.751, 15.916], [5.956, 2.551, 14.038], [7.387, 4.77, 19.982], [9.422, 0.119, 12.725], [2.28, 3.009, 14.487], [0.339, 9.953, 19.83], [2.076, 6.281, 16.142]]}, "structure_after_r2SCAN": {"cell_angstrom": [10.5, 10.5, 29.0], "elements": "O Si O O O O O O O O O O O Si Si Si O O Si Si O O O O Si Si O Si Si O Si O Si O O O O Si O Si Si O O O Si O O O O O Si O O O O O O O Si O Si O Si O O Si Si Si Si O O O O Hf O O O Hf O O O Hf O O Hf O O Hf Hf O O Hf O O O O Hf O O O O Hf Hf O Hf O Hf Hf O Hf O O O Hf O O Hf O O Hf O O O Hf Hf O Hf O O O O Hf Hf O O Hf O O O O O Hf O O O O O O O Po O Ca Po O Ca O O Po O O Ca Po O Ca", "tags": "10011000111011110011001000001110011011000111110101101001111000011100110012112122211122112221111112212122222121121222112122112111221221122111222111111111111111111111", "positions_angstrom": [[5.153, 2.347, 11.202], [8.002, 7.991, 6.043], [7.133, 3.147, 7.414], [7.908, 6.466, 9.253], [2.119, 5.91, 11.024], [8.863, 3.274, 5.506], [6.727, 7.056, 5.656], [1.797, 2.548, 8.493], [1.894, 6.331, 13.603], [2.2, 7.673, 17.97], [3.398, 3.739, 12.73], [3.029, 1.208, 6.579], [9.058, 8.616, 12.958], [6.22, 1.207, 10.89], [7.272, 2.639, 13.073], [5.336, 8.378, 15.486], [7.755, 9.486, 5.381], [6.931, 1.698, 5.157], [3.721, 3.049, 11.319], [2.278, 9.296, 11.85], [6.109, 5.636, 7.789], [7.339, 0.576, 7.517], [0.697, 4.338, 9.61], [2.779, 5.827, 8.394], [5.842, 5.8, 6.202], [6.678, 1.872, 8.284], [9.803, 2.257, 7.961], [6.895, 0.259, 5.958], [4.657, 9.221, 9.616], [0.881, 2.419, 12.944], [1.194, 6.589, 12.165], [10.271, 7.116, 8.174], [10.006, 3.238, 6.643], [1.172, 10.523, 11.855], [3.458, 4.018, 10.058], [5.298, 10.439, 5.961], [5.92, 5.393, 10.464], [6.704, 5.371, 11.91], [10.113, 4.796, 7.089], [2.876, 5.554, 6.795], [8.895, 7.682, 8.832], [7.19, 1.88, 9.775], [7.462, 3.948, 12.123], [5.689, 10.281, 10.344], [9.012, 7.518, 11.8], [8.656, 2.307, 13.818], [8.03, 8.326, 7.627], [2.737, 1.79, 11.044], [1.516, 6.285, 6.21], [2.972, 9.147, 13.277], [1.275, 1.623, 11.624], [4.183, 9.732, 8.126], [2.048, 10.207, 17.763], [0.881, 2.665, 5.994], [4.234, 6.1, 6.071], [9.158, 8.33, 10.313], [10.141, 10.659, 14.783], [3.369, 9.175, 10.614], [2.226, 5.008, 9.711], [3.01, 3.944, 6.601], [10.464, 6.344, 6.75], [6.355, 4.455, 5.386], [4.367, 0.51, 7.164], [10.107, 6.3, 12.031], [7.2, 1.18, 12.181], [6.293, 6.367, 9.224], [2.219, 2.569, 6.913], [7.271, 3.165, 5.801], [0.355, 2.785, 9.166], [5.438, 7.784, 9.43], [9.401, 7.14, 5.744], [5.075, 1.674, 8.067], [0.588, 8.36, 16.096], [9.044, 10.586, 23.139], [3.761, 10.476, 19.698], [7.373, 10.428, 19.671], [5.543, 9.122, 21.746], [9.055, 6.322, 19.388], [2.043, 1.345, 21.559], [2.044, 3.871, 21.747], [7.294, 1.38, 23.515], [7.255, 8.95, 18.194], [0.264, 2.99, 15.949], [9.002, 7.68, 17.87], [7.293, 8.004, 22.036], [3.792, 6.63, 23.507], [2.061, 2.485, 17.987], [3.741, 3.767, 18.212], [2.044, 10.588, 23.14], [3.795, 9.438, 23.567], [9.042, 1.34, 21.556], [5.544, 1.057, 19.493], [7.234, 2.486, 19.82], [9.123, 2.383, 17.993], [5.464, 7.658, 17.96], [7.279, 7.736, 19.857], [7.321, 3.782, 18.225], [3.794, 1.38, 23.51], [2.044, 9.121, 21.748], [5.598, 10.202, 17.985], [5.544, 6.597, 21.554], [2.046, 6.343, 19.463], [3.793, 2.755, 22.04], [9.043, 3.866, 21.751], [5.544, 5.339, 23.136], [7.29, 4.19, 23.566], [3.792, 8.006, 22.037], [0.327, 3.71, 18.186], [7.292, 9.438, 23.562], [3.833, 9.045, 18.247], [3.798, 2.515, 19.907], [0.295, 4.187, 23.566], [3.724, 5.213, 19.644], [5.544, 10.589, 23.139], [9.045, 9.117, 21.748], [0.291, 6.628, 23.516], [9.078, 0.991, 19.459], [6.841, 8.646, 16.055], [9.047, 6.59, 21.555], [2.031, 1.082, 19.42], [2.038, 6.594, 21.557], [3.794, 4.189, 23.565], [9.044, 4.871, 17.846], [0.328, 8.911, 18.076], [0.293, 8.001, 22.041], [0.331, 5.187, 19.609], [5.535, 6.31, 19.444], [5.284, 2.318, 17.916], [0.294, 9.437, 23.567], [7.293, 6.631, 23.507], [4.392, 6.903, 15.223], [2.043, 5.338, 23.139], [7.292, 2.753, 22.041], [7.114, 2.968, 16.257], [3.993, 3.553, 15.972], [0.294, 2.752, 22.04], [5.543, 3.872, 21.745], [3.005, 1.455, 14.617], [3.807, 7.748, 19.928], [0.306, 7.722, 19.809], [5.546, 1.346, 21.558], [9.044, 5.337, 23.139], [0.291, 1.378, 23.511], [0.306, 2.482, 19.882], [4.096, 9.232, 16.101], [5.564, 4.834, 17.981], [9.038, 10.183, 17.632], [0.103, 1.896, 10.493], [7.626, 6.694, 11.89], [9.201, 1.698, 15.8], [2.004, 5.007, 17.645], [1.998, 10.051, 15.29], [4.292, 7.127, 13.193], [1.226, 8.116, 11.647], [9.056, 8.557, 15.283], [5.664, 5.583, 13.114], [5.611, 8.549, 13.846], [5.343, 2.034, 15.762], [5.903, 2.701, 13.878], [7.335, 5.241, 19.696], [9.392, 0.277, 12.658], [2.237, 3.226, 14.424], [0.288, 10.425, 19.571], [2.065, 6.651, 15.969]]}, "run_times": ["melt and quench of 2 cells with the learned potential PET-MAD, 64 runs (164 atoms): 1,978 to 8,835 s each on 4 vCPUs (AMD EPYC, Intel Xeon).", "r²SCAN relaxation, 127 runs (164 atoms): 495 to 2,556 s each on 16 vCPUs (AMD EPYC, Intel Xeon).", "HSE06 single point, 4 runs (164 atoms): 1,406 to 2,789 s each on 16 vCPUs (Intel Xeon)."]}